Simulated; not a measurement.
{"formula": "Na5AuO3", "space_group": "C2/m", "property": "electric field gradients and quadrupole couplings", "method": {"name": "r²SCAN", "program": "dft", "known_error": "These runs use's own PAW data, which differ from the ground state's."}, "notes": ["The gradients are for atoms at rest. Vzz is the tensor's principal value of largest size. A coupling is the size of eQVzz/h, for the isotope's tabulated quadrupole moment Q (Stone, IAEA, INDC(NDS)-0833, 2021). A site's number counts its element's sites in the structure's order.", "Spin–orbit coupling is left out, which can move the gradients at and beside Au. In our tests it moved some heavy elements' by next to nothing, and Bi's in Bi₂Se₃ by over half.", "The remaining notes are on the crystal's structure and ground state.", "In our tests on compounds of Rh, Ir, Pd, Pt or Au with oxygen or a halogen, the gap in r²SCAN was typically 30 to 50% narrower than HSE06's, which may itself be too wide."], "caution": "Some of these results are doubtful; see the notes after them.", "structure": {"cell": {"a": 5.674, "b": 5.835, "c": 8.489, "beta": 104.52}, "sites": [["Na", "2a", 0, 0, 0], ["Na", "8j", 0.1854, 0.2545, 0.3359], ["Au", "2b", 0, 0.5, 0], ["O", "2c", 0, 0, 0.5], ["O", "4i", 0.3712, 0, 0.2005]], "relaxed_in": "r²SCAN", "starting_structure": "a calculated one from the Alexandria database"}, "values": {"sites": {"Na1": {"Vzz_1e21_V_per_m2": -2.94, "asymmetry": 0.4, "isotope": "23Na", "quadrupole_coupling_size_MHz": 7.39, "highest_NQR_line_MHz": 3.79}, "Na2": {"Vzz_1e21_V_per_m2": 0.55, "asymmetry": 0.89, "isotope": "23Na", "quadrupole_coupling_size_MHz": 1.38, "highest_NQR_line_MHz": 0.775}, "Au": {"Vzz_1e21_V_per_m2": -55.7, "asymmetry": 0.09, "Vzz_axis": "towards a neighbouring O", "isotope": "197Au", "quadrupole_coupling_size_MHz": 736, "highest_NQR_line_MHz": 369}, "O1": {"Vzz_1e21_V_per_m2": -0.183, "asymmetry": 0.79, "isotope": "17O", "quadrupole_coupling_size_MHz": 0.114, "highest_NQR_line_MHz": 0.031}, "O2": {"Vzz_1e21_V_per_m2": 10.5, "asymmetry": 0.03, "isotope": "17O", "quadrupole_coupling_size_MHz": 6.51, "highest_NQR_line_MHz": 1.95}}}, "ground_state": {"method": "r²SCAN", "program": "dft", "energy_above_hull_meV_per_atom": 24, "magnetic_order": "none"}, "notes_on_the_results": {"notes": ["By Löwdin's projections in the DFT code, Au's d orbitals hold 9.53 electrons, and dxy + dx²−y² − (dxz + dyz)/2 − dz² is +0.44, with z along the axis of Vzz. These counts move charge from anions to cations, so they compare only between sites with like neighbours, and to about 0.03 electron. A positive imbalance makes Vzz more positive, but uneven p orbitals, which aren't counted, often outweigh it.", "The gradient at Au is less sure than the known error says. Those of linear gold(I) were 11 to 38% too small, and those of square-planar gold(III) up to 1.9 mm/s off, most of all where the measured one is near zero.", "Where the asymmetry is near 1, Vzz's sign and axis say little.", "The remaining notes are on the crystal's structure and ground state.", "The crystal's relaxation began in space group P-1 with 18 atoms in the primitive cell, and ended within 0.03 Å of the higher symmetry of space group C2/m."]}, "run_times": {"this_property": ["r²SCAN single point with electric field gradients (9 atoms, 324 k-points): 12 s on 4 vCPUs (Intel Xeon).", "r²SCAN single point (9 atoms, 324 k-points): 29 s on 4 vCPUs (Intel Xeon).", "Together these used 2.7 vCPU-minutes."]}}